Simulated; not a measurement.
{"formula": "Rb2LiCaBr5", "space_group": "Cmc2_1", "property": "refractive index and optical absorption", "method": {"name": "r²SCAN+rVV10 by independent particles, moved to HSE06's gap, without excitons, local fields, phonons or spin–orbit coupling", "program": "dft", "known_error": "In our tests on 54 crystals with direct gaps over 1.2 eV, it missed the refractive index measured below the gap by 3% on average, while Abbe numbers were about a quarter too high, and absorption near the edge was often only half the measured."}, "notes": ["The onsets rest on HSE06's gap, which is too narrow in such halides, and leave out excitons, which lower a real edge and so take back part of that error. In our tests on five, that gap lay from 1.5 eV under the measured edge of absorption to 0.3 above it.", "Coordinates of k are in the reciprocal axes of the conventional cell.", "The remaining notes are on the crystal's structure and ground state.", "The gap of a halide in r²SCAN+rVV10 is typically 25 to 35% too narrow, by our tests."], "caution": "Some of these results are doubtful; see the notes after them.", "values": {"refractive_index_at_long_wavelengths": 1.7, "electronic_permittivity": 2.88, "refractive_index_at_589_nm": 1.72, "refractive_index_at_589_nm_by_polarisation": {"along a": 1.73, "along b": 1.73, "along c": 1.71}, "birefringence_at_long_wavelengths": 0.015, "birefringence_at_589_nm": 0.016, "abbe_number": 38, "onset_of_direct_absorption_at_1_per_μm_eV": 5.73, "onset_above_band_gap_eV": 0.14, "onset_of_direct_absorption_at_10_per_μm_eV": 6.56, "direct_absorption_at_589_nm_per_μm": 0, "efficiency_of_an_ideal_solar_cell_0.5_μm_thick_by_direct_absorption_percent": 0.0}, "structure": {"cell": {"a": 4.388, "b": 19.257, "c": 13.742}, "sites": [["Rb", "4a", 0, 0.108, 0], ["Rb", "4a", 0, 0.1282, 0.3687], ["Li", "4a", 0, 0.4468, 0.2434], ["Ca", "4a", 0, 0.2048, 0.6657], ["Br", "4a", 0, 0.055, 0.6501], ["Br", "4a", 0, 0.2883, 0.0258], ["Br", "4a", 0, 0.3117, 0.3071], ["Br", "4a", 0, 0.3509, 0.6813], ["Br", "4a", 0, 0.5017, 0.4023]], "relaxed_in": "r²SCAN+rVV10", "starting_structure": "a calculated one from the Alexandria database"}, "ground_state": {"method": "r²SCAN+rVV10", "program": "dft", "energy_above_hull_meV_per_atom": 9, "magnetic_order": "none"}, "notes_on_the_results": {"notes": ["Every transition is moved up by 0.64 eV, which makes the least direct gap 5.59 eV, as in HSE06. That is also its band gap.", "The transition across r²SCAN+rVV10's least direct gap, at the zone-boundary point k = (0, 1, 0), is weak: its Kane energy 2|p|²/m is 0.03 eV, as a mean over polarisations (0.08 along a, 0.00 along b and 0.00 along c). The first transition at that point whose mean Kane energy is 1 eV or more lies 1.11 eV higher.", "Some polarisation reaches 1 per μm at 5.64 eV, and at 5.76 eV all of them do, a spread of 0.12 eV. By axis, it is first reached at 5.64 eV along a, 5.76 eV along b and 5.72 eV along c.", "Up to 13 eV, the mean ε₂, smoothed by 0.1 eV, has peaks of 3.6 at 7.3 eV and 4.8 at 8.9 eV.", "Spin–orbit coupling, which is left out, narrows the least direct gap by 0.13 eV, and may move the onsets by as much."]}, "run_times": {"this_property": ["HSE06 single point with band energies (18 atoms, 10 k-points, bands at 4 k-points): 31 s on 16 vCPUs (Intel Xeon).", "r²SCAN+rVV10 single point with independent-particle optics (18 atoms, 40 k-points, 20-point k-mesh for the optics, 177 bands, k·p interpolation between the k-points): 3.0 min on 4 vCPUs (Intel Xeon).", "r²SCAN+rVV10 single point with independent-particle optics (18 atoms, 40 k-points, 1 k-point for the optics, 65 empty bands): 92 s on 4 vCPUs (Intel Xeon).", "Together these used 26 vCPU-minutes."]}}